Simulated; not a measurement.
{"material": "Cu₃Au(111) on ZrO₂(110) (polar orthorhombic hafnia structure)", "family": "metal films on oxides and halides", "design": {"metal": "Cu3Au(111)", "substrate": "o-ZrO2(110)"}, "interface": "Cu₃Au(111) on ZrO₂(110) (polar orthorhombic hafnia structure)", "metal_structure": "L1₂", "model": "A clean film on a clean face, at 0 K. It is strained to a common cell with at least six of its atoms to a layer, and never to a smaller one or a multiple of that, even where the two lattices match, so it usually meets the face at many different sites. The work of adhesion is the work to part them, or twice the metal's surface energy if that is less. The contact angle follows from it by the Young–Dupré equation.", "method": "r²SCAN+rVV10 with PAW at 450 eV, in the DFT code. The learned potential PET-MAD searched for the face's reconstruction and the film's placing, and DFT relaxed the lowest that it found, with the ceramic's lower half held and the film's outer layers rigid. There is no dipole correction. Each material's crystal and surface energy, and an insulator's band edges, were calculated once beforehand, and aren't among this design's timed runs.", "check_against_measurements": {"summary": "The work of adhesion was compared with published wetting, mostly read at second hand (Harding 1970, Ogino 1973, Li 1992, Gladkikh 2015, and others). Nearly all is of liquid drops, whose works were divided by 0.78, the median ratio of the liquids' measured tensions to the calculated surface energies. On 46 pairs, changes were 0.73 J/m² off, against 0.84 for predicting none, but changes of substrate alone were no better than predicting none, and Fe, Co and Ni on silica came out about 1 J/m² too low. So the least change is supported only for a change of metal. A single contact angle, fitted to all pairs, does better, at 0.60. Pairs that reacted in the laboratory were left out, though some are allowed here, such as Ti on MgO. The angle was not scored, and the height and the barrier are unchecked. Three pairs that were found later, on Y₂O₃ and BaTiO₃, were missed by 0.4 to 0.6 J/m², and leave those figures nearly as they are. Only 16 of the listed crystals were compared, so the rest are unchecked, as are films of Sb, Bi and compounds.", "properties": {"work of adhesion": {"bar": "missed, with an error in a change of 0.73 J/m² where at most 0.45 was allowed, and 73% of signs right where 80% were needed", "least_change_taken_as_resolved": "0.8 J/m²"}}, "failed": {"a work of adhesion's change between two substrates": "an error in a change of 0.68 J/m², against a bar of 0.45 and 0.60 for predicting no change"}}, "known_limit": "The work to part is the strained film's, while the metal's surface energy is the unstrained one. The contact angle, the cap on the work of adhesion and any interface energy therefore mix the two, and may be biased where the strain changes the film's area by over 5%, as it does in this cell. The size of that bias wasn't calculated.", "warnings": ["To fit the cell, the film is strained by over 7% in one direction, far more than a thick film would hold. The work to part is that strained film's, while the metal's surface energy, which sets the contact angle and caps the work of adhesion, is the unstrained one.", "The film is perfectly ordered, and none of its elements is let gather at a face. Its contact angle is only formal."], "caution": "Some of these results are doubtful; see the notes after them.", "work_of_adhesion_J_per_m2": 1.25, "work_to_part_J_per_m2": 1.25, "work_to_part_before_sides_relax_J_per_m2": 1.64, "work_to_part_by_PET_MAD_J_per_m2": 0.89, "given_back_as_sides_relax_J_per_m2": {"film": 0.2, "ceramic": 0.19}, "contact_angle_degrees": 103, "metal_surface_energy_J_per_m2": 1.63, "ceramic_surface_energy_mean_of_both_faces_J_per_m2": 1.87, "first_layer_above_highest_ceramic_atom_angstrom": 2.24, "first_layer_to_nearest_ceramic_atom": {"Au–O": {"least_angstrom": 2.82, "mean_angstrom": 3.14, "film_atoms": 5, "film_atoms_near_the_least": 3, "near_means_within_angstrom": 0.35}, "Au–Zr": {"least_angstrom": 2.84, "mean_angstrom": 3.25, "film_atoms": 5, "film_atoms_near_the_least": 3, "near_means_within_angstrom": 0.35}, "Cu–O": {"least_angstrom": 1.9, "mean_angstrom": 2.71, "film_atoms": 15, "film_atoms_near_the_least": 6, "near_means_within_angstrom": 0.35}, "Cu–Zr": {"least_angstrom": 2.91, "mean_angstrom": 3.26, "film_atoms": 15, "film_atoms_near_the_least": 9, "near_means_within_angstrom": 0.35}}, "in_the_top_angstrom_of_a_cell_of_the_bare_face": "4 O and 2 Zr", "area_angstrom2": 111.5, "film_principal_strains": [0.023, -0.0888], "angle_as_laid_between_film_shortest_in_plane_bond_and_face_shortest_repeat_degrees": 0.0, "k_mesh": [5, 1, 1], "electron_barrier_with_HSE06_edges_eV": 2.47, "ceramic_HSE06_gap_on_its_mesh_eV": 5.52, "barrier_range_over_the_middle_atoms_eV": 0.4, "barrier_definition": "The bulk's HSE06 conduction edge, lined up on the electrostatic potential at the slab's middle atoms, less the slab's r²SCAN+rVV10 Fermi level. The range is the span of those atoms' line-ups. That span is between single sites of a thin, relaxed slab, and isn't the mean's error. In 173 test designs the innermost atoms alone moved the mean by at most about 0.25 eV.", "bulk_HSE06_and_r2SCAN_edges_seconds_on_16_CPUs": 137, "crystals": ["ZrO₂ is indexed in Pca21, with a = 5.271 Å, b = 5.061 Å, c = 5.084 Å, as DFT relaxed it. It started from the Materials Project's entry mp-556605, which PET-MAD relaxed first.", "Cu₃Au is indexed in Pm-3m, with a = 3.716 Å, as DFT relaxed it. It started from the Crystallography Open Database's entry 9013496, which PET-MAD relaxed first."], "structure_relaxed_by_PET_MAD": {"cell_angstrom": [[0.0, 5.084, 0.0], [-21.923, 0.0, 0.0], [0.0, 0.0, 29.533]], "elements": ["O", "O", "O", "O", "O", "O", "O", "O", "O", "Zr", "Zr", "Zr", "Zr", "Zr", "Zr", "O", "O", "O", "O", "O", "O", "Zr", "Zr", "Zr", "Zr", "Zr", "Zr", "O", "O", "O", "O", "O", "O", "O", "O", "O", "O", "O", "O", "O", "O", "O", "O", "O", "O", "Zr", "Zr", "Zr", "Zr", "Zr", "Zr", "O", "O", "O", "O", "O", "O", "Zr", "Zr", "Zr", "Zr", "Zr", "Zr", "O", "O", "O", "O", "O", "O", "O", "O", "O", "O", "O", "O", "O", "O", "O", "O", "O", "O", "Zr", "Zr", "Zr", "Zr", "Zr", "Zr", "O", "O", "O", "O", "O", "O", "Zr", "Zr", "Zr", "Zr", "Zr", "Zr", "O", "O", "O", "O", "O", "O", "O", "O", "O", "Cu", "Cu", "Cu", "Cu", "Cu", "Cu", "Cu", "Cu", "Cu", "Cu", "Cu", "Cu", "Cu", "Cu", "Cu", "Au", "Au", "Au", "Au", "Au", "Cu", "Cu", "Cu", "Cu", "Cu", "Cu", "Cu", "Cu", "Cu", "Cu", "Cu", "Cu", "Cu", "Cu", "Cu", "Au", "Au", "Au", "Au", "Au", "Cu", "Cu", "Cu", "Cu", "Cu", "Cu", "Cu", "Cu", "Cu", "Cu", "Cu", "Cu", "Cu", "Cu", "Cu", "Au", "Au", "Au", "Au", "Au", "Cu", "Cu", "Cu", "Cu", "Cu", "Cu", "Cu", "Cu", "Cu", "Cu", "Cu", "Cu", "Cu", "Cu", "Cu", "Au", "Au", "Au", "Au", "Au"], "positions_angstrom": [[-2.486, 1.207, 5.5], [-9.794, 1.207, 5.5], [-17.101, 1.207, 5.5], [-6.895, 3.432, 5.522], [-14.202, 3.432, 5.522], [-21.51, 3.432, 5.522], [-2.376, 3.839, 5.686], [-9.684, 3.839, 5.686], [-16.991, 3.839, 5.686], [-4.077, 0.016, 5.941], [-11.385, 0.016, 5.941], [-18.693, 0.016, 5.941], [-0.707, 5.009, 5.969], [-8.015, 5.009, 5.969], [-15.322, 5.009, 5.969], [-5.995, 0.846, 6.035], [-13.302, 0.846, 6.035], [-20.61, 0.846, 6.035], [-4.48, 3.279, 6.818], [-11.787, 3.279, 6.818], [-19.095, 3.279, 6.818], [-2.503, 2.534, 7.251], [-9.81, 2.534, 7.251], [-17.118, 2.534, 7.251], [-6.332, 2.565, 7.267], [-13.64, 2.565, 7.267], [-20.947, 2.565, 7.267], [-0.806, 1.271, 7.598], [-8.114, 1.271, 7.598], [-15.421, 1.271, 7.598], [-3.681, 0.742, 7.717], [-10.989, 0.742, 7.717], [-18.296, 0.742, 7.717], [-0.748, 3.832, 7.718], [-8.056, 3.832, 7.718], [-15.364, 3.832, 7.718], [-5.965, 1.264, 9.092], [-13.272, 1.264, 9.092], [-20.58, 1.264, 9.092], [-3.103, 3.255, 9.13], [-10.411, 3.255, 9.13], [-17.719, 3.255, 9.13], [-5.863, 3.813, 9.201], [-13.171, 3.813, 9.201], [-20.479, 3.813, 9.201], [-0.378, 0.022, 9.422], [-7.686, 0.022, 9.422], [-14.994, 0.022, 9.422], [-4.197, 5.067, 9.591], [-11.505, 5.067, 9.591], [-18.813, 5.067, 9.591], [-2.206, 0.711, 10.001], [-9.514, 0.711, 10.001], [-16.821, 0.711, 10.001], [-0.69, 3.268, 10.487], [-7.997, 3.259, 10.496], [-15.309, 3.271, 10.496], [-6.027, 2.533, 10.898], [-13.328, 2.537, 10.886], [-20.642, 2.543, 10.899], [-2.515, 2.548, 11.038], [-9.823, 2.535, 11.051], [-17.135, 2.551, 11.05], [-4.37, 1.252, 11.267], [-11.672, 1.255, 11.261], [-18.981, 1.27, 11.259], [-7.116, 0.709, 11.348], [-14.424, 0.736, 11.333], [-21.733, 0.742, 11.335], [-4.252, 3.79, 11.361], [-11.532, 3.794, 11.364], [-18.842, 3.813, 11.384], [-2.204, 1.278, 12.74], [-9.529, 1.246, 12.776], [-16.842, 1.287, 12.78], [-6.547, 3.227, 12.81], [-13.834, 3.276, 12.765], [-21.151, 3.316, 12.786], [-2.082, 3.806, 12.855], [-9.363, 3.764, 12.897], [-16.682, 3.816, 12.907], [-3.894, -0.019, 13.095], [-11.19, -0.033, 13.105], [-18.516, 0.018, 13.135], [-0.41, 5.093, 13.172], [-7.685, 5.008, 13.164], [-14.994, 5.067, 13.157], [-5.699, 0.662, 13.701], [-12.999, 0.683, 13.67], [-20.329, 0.757, 13.671], [-4.224, 3.27, 14.259], [-11.483, 3.268, 14.241], [-18.818, 3.385, 14.329], [-2.238, 2.509, 14.535], [-9.518, 2.437, 14.581], [-16.823, 2.516, 14.574], [-6.096, 2.442, 14.656], [-13.37, 2.492, 14.597], [-20.711, 2.533, 14.62], [-0.546, 1.337, 14.728], [-7.855, 1.223, 14.694], [-15.148, 1.334, 14.673], [-3.244, 0.732, 14.931], [-10.635, 0.734, 15.012], [-17.967, 0.902, 15.023], [-0.48, 3.805, 14.961], [-7.754, 3.66, 15.071], [-14.966, 3.809, 15.0], [-14.169, 4.224, 16.775], [-9.663, 7.044, 17.574], [-27.163, 4.486, 17.523], [-22.697, 9.271, 16.877], [-18.459, 6.444, 16.9], [-16.291, 7.952, 17.474], [-11.679, 5.669, 16.662], [-29.418, 3.338, 17.146], [-25.104, 5.662, 16.834], [-20.624, 5.27, 17.482], [-14.073, 6.888, 17.538], [-9.717, 4.528, 17.704], [-27.203, 7.12, 17.458], [-22.835, 6.643, 17.395], [-18.433, 4.006, 17.686], [-16.232, 5.403, 17.561], [-11.879, 8.176, 17.292], [-29.353, 5.85, 17.463], [-24.946, 3.117, 17.378], [-20.558, 7.774, 17.463], [-15.094, 6.095, 19.792], [-10.937, 3.965, 19.811], [-28.348, 7.071, 19.699], [-23.944, 5.068, 18.893], [-19.601, 3.046, 19.82], [-17.282, 4.58, 19.81], [-12.97, 7.616, 19.768], [-8.639, 5.628, 19.736], [-26.17, 3.474, 19.699], [-21.71, 6.61, 19.677], [-15.094, 3.595, 19.549], [-10.877, 6.515, 19.639], [-28.376, 4.557, 19.668], [-23.936, 7.58, 19.698], [-19.498, 5.593, 19.597], [-17.382, 7.126, 19.632], [-12.971, 5.088, 18.944], [-8.622, 3.085, 19.65], [-26.095, 5.999, 19.621], [-21.844, 4.092, 19.662], [-16.642, 3.285, 21.888], [-12.257, 6.336, 21.888], [-29.796, 4.302, 21.888], [-25.411, 7.352, 21.888], [-21.026, 5.319, 21.888], [-14.45, 4.81, 21.888], [-10.065, 7.861, 21.888], [-27.603, 5.827, 21.888], [-23.219, 3.793, 21.888], [-18.834, 6.844, 21.888], [-16.642, 5.827, 21.888], [-12.257, 3.794, 21.888], [-29.796, 6.844, 21.888], [-25.411, 4.81, 21.888], [-21.026, 7.861, 21.888], [-14.45, 7.352, 21.888], [-10.065, 5.319, 21.888], [-27.603, 3.285, 21.888], [-23.219, 6.336, 21.888], [-18.834, 4.302, 21.888], [-13.719, 3.624, 24.033], [-9.334, 6.674, 24.033], [-26.873, 4.641, 24.033], [-22.488, 7.691, 24.033], [-18.103, 5.658, 24.033], [-15.911, 7.183, 24.033], [-11.526, 5.149, 24.033], [-29.065, 3.116, 24.033], [-24.68, 6.166, 24.033], [-20.296, 4.132, 24.033], [-13.719, 6.166, 24.033], [-9.334, 4.132, 24.033], [-26.873, 7.183, 24.033], [-22.488, 5.149, 24.033], [-18.103, 3.116, 24.033], [-15.911, 4.641, 24.033], [-11.526, 7.691, 24.033], [-29.065, 5.658, 24.033], [-24.68, 3.624, 24.033], [-20.296, 6.674, 24.033]]}, "structure_relaxed_by_DFT": {"cell_angstrom": [[0.0, 5.084, 0.0], [-21.923, 0.0, 0.0], [0.0, 0.0, 29.533]], "elements": ["O", "O", "O", "O", "O", "O", "O", "O", "O", "Zr", "Zr", "Zr", "Zr", "Zr", "Zr", "O", "O", "O", "O", "O", "O", "Zr", "Zr", "Zr", "Zr", "Zr", "Zr", "O", "O", "O", "O", "O", "O", "O", "O", "O", "O", "O", "O", "O", "O", "O", "O", "O", "O", "Zr", "Zr", "Zr", "Zr", "Zr", "Zr", "O", "O", "O", "O", "O", "O", "Zr", "Zr", "Zr", "Zr", "Zr", "Zr", "O", "O", "O", "O", "O", "O", "O", "O", "O", "O", "O", "O", "O", "O", "O", "O", "O", "O", "Zr", "Zr", "Zr", "Zr", "Zr", "Zr", "O", "O", "O", "O", "O", "O", "Zr", "Zr", "Zr", "Zr", "Zr", "Zr", "O", "O", "O", "O", "O", "O", "O", "O", "O", "Cu", "Cu", "Cu", "Cu", "Cu", "Cu", "Cu", "Cu", "Cu", "Cu", "Cu", "Cu", "Cu", "Cu", "Cu", "Au", "Au", "Au", "Au", "Au", "Cu", "Cu", "Cu", "Cu", "Cu", "Cu", "Cu", "Cu", "Cu", "Cu", "Cu", "Cu", "Cu", "Cu", "Cu", "Au", "Au", "Au", "Au", "Au", "Cu", "Cu", "Cu", "Cu", "Cu", "Cu", "Cu", "Cu", "Cu", "Cu", "Cu", "Cu", "Cu", "Cu", "Cu", "Au", "Au", "Au", "Au", "Au", "Cu", "Cu", "Cu", "Cu", "Cu", "Cu", "Cu", "Cu", "Cu", "Cu", "Cu", "Cu", "Cu", "Cu", "Cu", "Au", "Au", "Au", "Au", "Au"], "positions_angstrom": [[-2.486, 1.207, 5.5], [-9.794, 1.207, 5.5], [-17.101, 1.207, 5.5], [-6.895, 3.432, 5.522], [-14.202, 3.432, 5.522], [-21.51, 3.432, 5.522], [-2.376, 3.839, 5.686], [-9.684, 3.839, 5.686], [-16.991, 3.839, 5.686], [-4.077, 0.016, 5.941], [-11.385, 0.016, 5.941], [-18.693, 0.016, 5.941], [-0.707, 5.009, 5.969], [-8.015, 5.009, 5.969], [-15.322, 5.009, 5.969], [-5.995, 0.846, 6.035], [-13.302, 0.846, 6.035], [-20.61, 0.846, 6.035], [-4.48, 3.279, 6.818], [-11.787, 3.279, 6.818], [-19.095, 3.279, 6.818], [-2.503, 2.534, 7.251], [-9.81, 2.534, 7.251], [-17.118, 2.534, 7.251], [-6.332, 2.565, 7.267], [-13.64, 2.565, 7.267], [-20.947, 2.565, 7.267], [-0.806, 1.271, 7.598], [-8.114, 1.271, 7.598], [-15.421, 1.271, 7.598], [-3.681, 0.742, 7.717], [-10.989, 0.742, 7.717], [-18.296, 0.742, 7.717], [-0.748, 3.832, 7.718], [-8.056, 3.832, 7.718], [-15.364, 3.832, 7.718], [-5.965, 1.264, 9.092], [-13.272, 1.264, 9.092], [-20.58, 1.264, 9.092], [-3.103, 3.255, 9.13], [-10.411, 3.255, 9.13], [-17.719, 3.255, 9.13], [-5.863, 3.813, 9.201], [-13.171, 3.813, 9.201], [-20.479, 3.813, 9.201], [-0.378, 0.022, 9.422], [-7.686, 0.022, 9.422], [-14.994, 0.022, 9.422], [-4.197, 5.067, 9.591], [-11.505, 5.067, 9.591], [-18.813, 5.067, 9.591], [-2.206, 0.711, 10.001], [-9.514, 0.711, 10.001], [-16.821, 0.711, 10.001], [-0.692, 3.265, 10.471], [-8.0, 3.258, 10.484], [-15.31, 3.268, 10.481], [-6.031, 2.534, 10.899], [-13.331, 2.538, 10.888], [-20.644, 2.546, 10.901], [-2.516, 2.553, 11.043], [-9.823, 2.535, 11.062], [-17.135, 2.555, 11.056], [-4.374, 1.257, 11.26], [-11.676, 1.259, 11.254], [-18.983, 1.277, 11.252], [-7.12, 0.712, 11.343], [-14.426, 0.738, 11.326], [-21.736, 0.745, 11.326], [-4.25, 3.796, 11.356], [-11.529, 3.798, 11.357], [-18.84, 3.819, 11.376], [-2.206, 1.281, 12.73], [-9.531, 1.24, 12.769], [-16.836, 1.286, 12.765], [-6.545, 3.231, 12.794], [-13.833, 3.283, 12.753], [-21.148, 3.33, 12.771], [-2.074, 3.809, 12.84], [-9.359, 3.759, 12.892], [-16.675, 3.818, 12.895], [-3.895, -0.017, 13.099], [-11.193, -0.034, 13.11], [-18.518, 0.025, 13.143], [-0.41, 5.104, 13.173], [-7.692, 5.011, 13.17], [-14.995, 5.076, 13.161], [-5.706, 0.656, 13.706], [-13.006, 0.687, 13.667], [-20.336, 0.763, 13.662], [-4.221, 3.266, 14.228], [-11.484, 3.257, 14.205], [-18.816, 3.389, 14.302], [-2.235, 2.518, 14.524], [-9.528, 2.441, 14.586], [-16.82, 2.523, 14.56], [-6.096, 2.447, 14.636], [-13.372, 2.5, 14.584], [-20.711, 2.545, 14.607], [-0.547, 1.351, 14.716], [-7.864, 1.231, 14.692], [-15.15, 1.342, 14.675], [-3.243, 0.735, 14.922], [-10.644, 0.726, 15.004], [-17.982, 0.913, 15.0], [-0.48, 3.822, 14.957], [-7.755, 3.669, 15.055], [-14.962, 3.818, 14.995], [-14.169, 4.224, 16.784], [-9.661, 7.034, 17.562], [-27.16, 4.503, 17.522], [-22.688, 9.292, 16.87], [-18.441, 6.475, 16.882], [-16.294, 7.941, 17.461], [-11.682, 5.656, 16.661], [-29.422, 3.345, 17.115], [-25.104, 5.66, 16.817], [-20.607, 5.274, 17.512], [-14.074, 6.88, 17.525], [-9.698, 4.512, 17.652], [-27.202, 7.146, 17.484], [-22.851, 6.644, 17.418], [-18.447, 4.003, 17.642], [-16.242, 5.389, 17.549], [-11.877, 8.17, 17.289], [-29.342, 5.859, 17.442], [-24.938, 3.122, 17.354], [-20.579, 7.772, 17.437], [-15.121, 6.083, 19.766], [-10.935, 3.958, 19.762], [-28.363, 7.054, 19.7], [-23.964, 5.058, 18.901], [-19.613, 3.044, 19.785], [-17.306, 4.568, 19.763], [-12.98, 7.611, 19.735], [-8.651, 5.616, 19.687], [-26.168, 3.478, 19.674], [-21.718, 6.612, 19.667], [-15.117, 3.575, 19.542], [-10.883, 6.509, 19.62], [-28.385, 4.54, 19.657], [-23.95, 7.584, 19.697], [-19.519, 5.59, 19.641], [-17.401, 7.114, 19.605], [-12.987, 5.08, 18.958], [-8.626, 3.078, 19.63], [-26.108, 6.004, 19.598], [-21.848, 4.089, 19.621], [-16.628, 3.277, 21.847], [-12.243, 6.328, 21.847], [-29.781, 4.294, 21.847], [-25.397, 7.344, 21.847], [-21.012, 5.311, 21.847], [-14.435, 4.802, 21.847], [-10.051, 7.853, 21.847], [-27.589, 5.819, 21.847], [-23.204, 3.785, 21.847], [-18.82, 6.836, 21.847], [-16.628, 5.819, 21.847], [-12.243, 3.786, 21.847], [-29.781, 6.836, 21.847], [-25.397, 4.802, 21.847], [-21.012, 7.853, 21.847], [-14.435, 7.344, 21.847], [-10.051, 5.311, 21.847], [-27.589, 3.277, 21.847], [-23.204, 6.328, 21.847], [-18.82, 4.294, 21.847], [-13.704, 3.616, 23.992], [-9.32, 6.666, 23.992], [-26.858, 4.633, 23.992], [-22.474, 7.683, 23.992], [-18.089, 5.65, 23.992], [-15.897, 7.175, 23.992], [-11.512, 5.141, 23.992], [-29.051, 3.108, 23.992], [-24.666, 6.158, 23.992], [-20.281, 4.124, 23.992], [-13.704, 6.158, 23.992], [-9.32, 4.124, 23.992], [-26.858, 7.175, 23.992], [-22.474, 5.141, 23.992], [-18.089, 3.108, 23.992], [-15.897, 4.633, 23.992], [-11.512, 7.683, 23.992], [-29.051, 5.65, 23.992], [-24.666, 3.616, 23.992], [-20.281, 6.666, 23.992]]}, "notes_on_the_results": {"warnings": ["The first layer's atoms have moved sideways against one another by 0.6 Å in rms, so that layer has turned or rearranged under the rest of the film, and the results are for that structure. In PET-MAD this placing takes 0.89 J/m² to part, against a median of 0.84 for all 16."]}, "run_times": ["search of a film's placings with PET-MAD (188 atoms): 358 s on 16 vCPUs (AMD EPYC).", "r²SCAN+rVV10 relaxation of a slab, 5 runs (80 to 188 atoms): 59 to 606 s each on 16 vCPUs (AMD EPYC, Intel Xeon).", "r²SCAN+rVV10 levels of a slab (188 atoms): 425 s on 16 vCPUs (Intel Xeon)."]}